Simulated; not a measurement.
{"formula": "Ca3GeO0.75N0.25", "space_group": "Pm-3m", "property": "random alloy", "of": {"alloy": "Ca3GeO1-xNx", "x": 0.25}, "method": {"name": "r²SCAN on a special quasirandom cell of 80 atoms, at 0 K and without the entropy of mixing", "program": "The DFT code, and icet 4.0 for the arrangement", "known_error": "We have no test on such alloys, and in our tests on eight alloys of two metals, the mixing energy missed the measured or fitted one by 17 meV per atom on average, and by 48 in Cu–Au."}, "notes": ["In our tests two codes' mixing energies differed by up to 1.3 meV per atom, which here would be 0.03 eV in the interaction parameter.", "The cell holds only 4 N atoms, so it is a rough stand-in for a random alloy.", "The distances are means over each shared site's 6 nearest atoms.", "The formation energy is relative to fcc Ca, diamond Ge, O₂ molecules and N₂ molecules."], "values": {"mixing_energy_meV_per_atom": -15.4, "interaction_parameter_eV_per_shared_site": -0.411, "formation_energy_eV_per_atom": -1.538, "net_spin_moment_μB_per_atom": 0.0, "density_g_per_cm3": 3.28, "volume_Å3_per_atom": 21.1, "volume_above_vegards_law_percent": -0.1, "mean_nearest_neighbour_distances_Å": {"Ca–O": 2.37, "Ca–N": 2.34}}, "structure": {"cell": {"a": 4.725}, "sites": [["Ca", "3c", 0, 0.5, 0.5], ["Ge", "1a", 0, 0, 0], [{"O": 0.75, "N": 0.25}, "1b", 0.5, 0.5, 0.5]], "relaxed_in": "r²SCAN", "starting_structure": "one between the relaxed Ca3GeO and Ca3GeN, both begun in the structure of Ca3GeO, which is a calculated one from the Materials Project"}, "ground_state": {"method": "r²SCAN", "program": "dft", "energy_above_hull_meV_per_atom": 0}, "notes_on_the_results": {"notes": ["The cell has no gap in r²SCAN, so HSE06 wasn't run.", "By a learned potential, Ca3GeO would distort in this structure and gain 2 meV per atom. Its energy and volume leave that out, while the alloy's cell was free to distort, so the mixing energy may be too low, and the departure from Vegard's law may be the distortion's.", "Among measured and predicted phases the hull is of Ca3GeO (Imma) and Ca6Ge2ON (Fm-3m), and lies 11 meV per atom below the end members in this structure, from which the mixing energy is taken. The alloy lies below that hull.", "The mixing energy takes the end members on the cell's own k-points, and would be −15.4 meV per atom with them on their usual meshes. In our tests on small cells of metals, the k-points left errors of up to 4 meV per atom in the mixing energy.", "The cell's spins were started in the ferromagnetic order that was found for Ca3GeN. No other start was tried, so a lower state may exist, and a real alloy's spins may be disordered. The mixing energy is taken from each end member's own lowest state, which for Ca3GeO has no moments.", "The cell ended with next to no moment.", "The structure is the supercell's average, in Ca3GeO's symmetry, and the atoms lie up to 0.09 Å from its sites. A learned potential took the relaxation's first steps, and DFT finished it."]}, "run_times": {"this_property": ["r²SCAN single point, 4 runs (5 atoms): from 4 s (108 k-points, light settings) to 6 s (500 k-points) on 4 vCPUs (AMD EPYC), summing to 21 s.", "r²SCAN relaxation (5 atoms, 256 k-points, 3 steps): 6 s on 4 vCPUs (AMD EPYC).", "r²SCAN single point with band energies, 4 runs (5 atoms, 256 k-points): from 5 s (bands at 2 k-points) to 8 s (bands at 55 k-points) on 4 vCPUs (AMD EPYC), summing to 23 s.", "The learned potential PET-MAD, first guess at the structure, which DFT may not use (5 atoms): 12 s on 4 vCPUs (AMD EPYC).", "r²SCAN single point, 10 runs: from 5 s (5 atoms, 500 k-points, light settings) to 96 s (5 atoms, 960 k-points, spin-polarised) on 4 vCPUs (Intel Xeon), summing to 4.1 min.", "r²SCAN single point, 2 runs: 6 s (10 atoms, 432 k-points, spin-polarised) and 2.9 min (80 atoms, 60 k-points) on 16 vCPUs (AMD EPYC).", "r²SCAN relaxation (5 atoms, 500 k-points, spin-polarised, 4 steps): 16 s on 4 vCPUs (Intel Xeon).", "r²SCAN relaxation, 2 runs (80 atoms, 3×3×3 k-mesh, spin-polarised, 2 steps): 3.2 to 7.5 min each on 16 vCPUs.", "r²SCAN single point with band energies (5 atoms, 864 k-points, bands at 85 k-points, spin-polarised): 30 s on 4 vCPUs (Intel Xeon).", "The learned potential PET-OMat, relaxations of the shaken end members, with the choice of their supercell (80 atoms): 62 s on 4 vCPUs (Intel Xeon).", "icet and the learned potential PET-OMat, search for a special quasirandom structure, and its relaxation to start DFT from (80 atoms): 18 s on 4 vCPUs (AMD EPYC).", "r²SCAN relaxation, unconverged (80 atoms, 3×3×3 k-mesh, spin-polarised, 6 steps): 22 min on 16 vCPUs (Intel Xeon).", "Together these used 9.9 vCPU-hours.", "Its runs, timed or not, include those on its pure end members."]}}